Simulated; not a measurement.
{"formula": "SrCoCuGe2", "space_group": "I-4m2", "property": "Bader charges", "method": {"name": "r²SCAN, with Bader's analysis of the density", "program": "our DFT code", "known_error": "In our tests on over 100 crystals, our DFT code's and VASP's mean charges of an element differed by 0.01 e in the median, and by about 0.3 e at most, in perchlorates, where our DFT code's match a calculation with all the electrons."}, "notes": ["A Bader charge is not an oxidation state: in a salt it's usually smaller, and in an alloy it also counts how the atoms share the space.", "Our own script averages the atoms' charges, and gives any maximum of the density on a bond between two like atoms of a non-metal or metalloid to those atoms.", "Electrons between the atoms, as in an electride, count as an atom's unless the density has a maximum there.", "The remaining notes are on the crystal's structure and ground state.", "r²SCAN puts the magnetic metals Cr, Fe and Co too low in energy beside many of their compounds, so one that has been made can seem unstable, most of all where that element is among its competing phases.", "r²SCAN can give a metal moments that are too large, or that the real one lacks, and can choose the wrong order."], "structure": {"cell": {"a": 4.175, "c": 10.446}, "sites": [["Sr", "2a", 0, 0, 0], ["Co", "2c", 0, 0.5, 0.25], ["Cu", "2d", 0, 0.5, 0.75], ["Ge", "4e", 0, 0, 0.367]], "relaxed_in": "r²SCAN", "starting_structure": "a calculated one from the Alexandria database"}, "values": {"mean_charges_e": {"Sr": 1.37, "Co": -0.06, "Cu": -0.17, "Ge": -0.57}, "mean_basin_volumes_Å3": {"Sr": 17.8, "Co": 15.2, "Cu": 15.1, "Ge": 21.5}}, "ground_state": {"method": "r²SCAN", "program": "our DFT code", "energy_above_hull_meV_per_atom": 40, "magnetic_order": "antiferromagnetic"}, "run_times": {"this_property": ["Our DFT code, r²SCAN single point with Bader charges (10 atoms, 560 k-points, spin-polarised): 63 s on 16 vCPUs (AMD EPYC)."]}}